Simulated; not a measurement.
{"formula": "LaNi3Ge2", "space_group": "P6_3/mmc", "property": "electric field gradients and quadrupole couplings", "method": {"name": "r²SCAN", "program": "our DFT code", "known_error": "In our tests on 74 crystals, 83 quadrupole couplings of various elements lay typically 10% from the measured ones, and within 25% four times in five, though small ones can be far off."}, "notes": ["The gradients are for atoms at rest. Vzz is the tensor's principal value of largest size. A coupling is the size of eQVzz/h, for the isotope's tabulated quadrupole moment Q (Stone, IAEA, INDC(NDS)-0833, 2021). A site's number counts its element's sites in the structure's order."], "caution": "Some of these results are doubtful; see the notes after them.", "structure": {"cell": {"a": 4.032, "c": 13.778}, "sites": [["La", "2b", 0, 0, 0.25], ["Ni", "2a", 0, 0, 0], ["Ni", "4f", "1/3", "2/3", 0.0725], ["Ge", "4f", "1/3", "2/3", 0.5995]], "relaxed_in": "r²SCAN", "starting_structure": "a calculated one from the Alexandria database"}, "values": {"sites": {"La": {"Vzz_1e21_V_per_m2": -4.98, "asymmetry": 0.0, "Vzz_axis": "along c (towards a neighbouring Ni)", "isotope": "139La", "quadrupole_coupling_size_MHz": 24.8, "highest_NQR_line_MHz": 5.32}, "Ni1": {"Vzz_1e21_V_per_m2": 1.37, "asymmetry": 0.0, "isotope": "61Ni", "quadrupole_coupling_size_MHz": 5.38, "highest_NQR_line_MHz": 2.69}, "Ni2": {"Vzz_1e21_V_per_m2": 1.06, "asymmetry": 0.0, "isotope": "61Ni", "quadrupole_coupling_size_MHz": 4.15, "highest_NQR_line_MHz": 2.07}, "Ge": {"Vzz_1e21_V_per_m2": null}}}, "ground_state": {"method": "r²SCAN", "program": "our DFT code", "energy_above_hull_meV_per_atom": 11, "magnetic_order": "none"}, "notes_on_the_results": {"notes": ["In 10²¹ V/m², Vzz comes out as +0.22 (asymmetry 0.00) at Ge. That isn't given as a value, since it changes much with the k-points.", "The gradient at Ni1 and Ni2 is less sure than the known error says. In our repeats of gradients over 0.3 × 10²¹ V/m² that passed our other checks, our DFT code's and VASP's sizes differed by over a quarter at 17 of 48 sites of Ni and 12 of 44 of Ir, against 4% of all others.", "At Ni1 and Ni2, a coarser mesh of k-points may change the gradient by up to a quarter, or by 0.04 × 10²¹ V/m² where it is small."]}, "run_times": {"this_property": ["Our DFT code, r²SCAN single point with electric field gradients (12 atoms, 1,280 k-points): 33 s on 16 vCPUs (Intel Xeon).", "Our DFT code, r²SCAN single point with electric field gradients (12 atoms, 576 k-points): 21 s on 4 vCPUs (AMD EPYC).", "Together these used 10 vCPU-minutes."]}}